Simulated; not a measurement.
{"formula": "CuTa2O6", "space_group": "P-1", "property": "magnetic ground state among collinear orders", "method": {"name": "r²SCAN+U (U = 3 eV on Cu)", "program": "dft", "known_error": "It can choose the wrong order, or give one to a crystal that really has none, and on three antiferromagnets of divalent Cu in our tests, r²SCAN with a U made the strongest coupling 1.3 to 1.9 times the measured one. Its competing phases and elements may have used any of our builds. Put on one zero, their energies agreed within 0.13 meV per atom in nine of ten, but about one magnetic run in fifty ended in another state."}, "notes": ["The moments are spins alone, and a site's is that within a sphere whose radius is about 0.4 of its atom's shortest bond.", "A label such as O1 counts that element's sites, in the structure's order.", "The values with spin–orbit coupling rest on a further run, with no atom moved and the spins started along c. All the others leave it out.", "In our tests on ten oxides and oxychlorides of divalent Cu, the gap in r²SCAN with a U missed measured ones by 0.4 eV on average, and was from 1.0 too narrow to 0.4 too wide."], "caution": "Some of these results are doubtful; see the notes after them.", "structure": {"cell": {"a": 3.845, "b": 5.161, "c": 6.453, "alpha": 67.74, "beta": 79.21, "gamma": 70.97}, "sites": [["Cu", "1a", 0, 0, 0], ["Ta", "2i", 0.1681, 0.276, 0.3624], ["O", "2i", 0.014, 0.6823, 0.2952], ["O", "2i", 0.2452, 0.2036, 0.1026], ["O", "2i", 0.3133, 0.8224, 0.5724]], "relaxed_in": "r²SCAN+U (U = 3 eV on Cu)", "starting_structure": "a calculated one from the Open Quantum Materials Database"}, "values": {"magnetic_order": "antiferromagnetic", "kind_of_order_is_decided_in_this_method": true, "net_moment_μB_per_formula_unit": 0.0, "site_moments_μB": {"Cu": [0.73, -0.73], "O1": [0.05, -0.05], "O2": [0.06, -0.06]}, "with_spin_orbit": {"sizes_of_spin_moments_μB": {"Cu": 0.73}}, "without_it_on_the_same_k_points": {"sizes_of_spin_moments_μB": {"Cu": 0.73}}, "list_of_orders": [{"order": "the ground state's order (spins opposed in all of the Cu–Cu pairs at 3.84 Å, none at 5.16 Å and all at 6.45 Å)", "energy_meV_per_magnetic_atom": -6.9}, {"order": "spins opposed in none of the Cu–Cu pairs at 3.84 Å, none at 5.16 Å and all at 6.45 Å", "energy_meV_per_magnetic_atom": -6.9}, {"order": "spins opposed in all of the Cu–Cu pairs at 3.84 Å, all at 5.16 Å and none at 6.45 Å", "energy_meV_per_magnetic_atom": -5.6}, {"order": "spins opposed in none of the Cu–Cu pairs at 3.84 Å, all at 5.16 Å and none at 6.45 Å", "energy_meV_per_magnetic_atom": -5.6}, {"order": "parallel spins", "energy_meV_per_magnetic_atom": 0}]}, "ground_state": {"method": "r²SCAN+U", "program": "dft", "energy_above_hull_meV_per_atom": 60}, "notes_on_the_results": {"notes": ["By their coarse meshes of k-points, the list's energies can be several meV off.", "The crystal lies 60 meV per atom above another structure of this formula, one from OQMD in space group Pmmm.", "Spins are opposed in all of the Cu–Cu pairs at 3.84 Å and in none at 5.16 Å. The spins form alternating (101) layers, 3.2 Å apart.", "This is the lowest state found from ten collinear starts. The list's distances and energies, per Cu, are from rougher runs with fewer k-points, on the structure relaxed from parallel spins. With the full k-points, and relaxed only where that promised a gain, this state lies 6.9 meV per Cu below parallel spins. Relaxing this order promised next to no gain, so its structure is the one to which the parallel start relaxed. The list leaves out further states, from −3.1 up.", "The electrons with a U may settle in several states, and this is the lowest that a search found in this cell."]}}